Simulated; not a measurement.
{"molecule": "Pd(NH2)(acac)", "what": "The cross section and rate for the ionisation of (acetylacetonato)(amido)palladium by electrons, with its polarisability, in the gas", "formula": "C5H9NO2Pd", "ligands": {"NH2": "amido", "acac": "acetylacetonato"}, "about": "Each species is calculated as one molecule in vacuum, in its lowest form found. Molecules are chosen to fill series, and some have never been made.", "series": ["The ions of M(NH2)(acac), in the gas", "The ions of Pd(acac)X, in the gas", "The ions of Pd(NH2)X, in the gas"], "method": {"structure": "The lowest form found of the neutral, a singlet, from starts that the learned potential OrbMol-v2 proposed. It was relaxed in ωB97X-D3(BJ), in PySCF.", "cross_section": "The binary-encounter-Bethe (BEB) model of Kim and Rudd (Phys. Rev. A 50, 3954), a formula with no fitted constant, on the binding and kinetic energies of Hartree–Fock orbitals from PySCF 2.15.1. Those are in def2-TZVP. The level with the largest share (88%) of the orbital that ωB97X-D3(BJ)'s ion lacks is moved to ωB97M-V's vertical ionisation energy, as is any that lies above that, and the others keep Hartree–Fock's energies, which are often too deep. The rates depend strongly on those levels, so they're rougher than the peak. It's the total over all the ions that a collision gives, but leaves out excitation followed by autoionisation. Orbitals of like energies are listed together. Atoms beyond Ne have that basis uncontracted, and SBKJC core potentials, after Huo and Kim (Chem. Phys. Lett. 319, 576). Ionisation from those cores is left out.", "on_G₀W₀'s_levels": "The same sum, on ωB97X-D3(BJ)'s orbitals in that basis, with their binding energies from PySCF's G₀W₀ (density-fitted, by analytic continuation), and with no level moved. Each estimates a band of the photoelectron spectrum, without spin–orbit coupling, though beyond about 20 eV a real band often breaks up into satellites. Levels that DFT puts deeper than 40 eV only keep DFT's energies, and are marked so. A level's make-up is Löwdin's, in the free atoms' orbitals.", "dipole_and_polarisability": "ωB97M-V without its VV10 term, in PySCF, with all electrons in x2c-TZVPPall and diffuse functions. The polarisability is the electronic part alone, from the dipole in small static fields."}, "checks_against_measurements": ["On 1 measured peak cross section of a transition metal's compound, BEB on Hartree–Fock's levels is off by 0.30 Å² (2.0%), but that is too few to judge. BEB on G₀W₀'s levels is off by 9.7%.", "The rates, and the cross sections away from the peak, aren't checked.", "On 23 measured first photoelectron bands of transition metals' compounds (mostly closed shells), G₀W₀ is off by a mean of 0.25 eV (2.6%) and at most 0.7 eV, which passes the limit of 5% that was set beforehand. Their deeper levels aren't checked.", "On 16 measured polarisabilities (of hydrides, halides, three metallocenes and OsO4), ωB97M-V is off by a mean of 0.31 Å³ (3.6%), which passes the limit of 6% that was set beforehand, as do its trends. It had no case like this one, so this counts as unchecked."], "doubts": ["Some of these results are doubtful; see the notes after them."], "vertical_ionisation_energy_eV": {"ωB97M-V": 8.33, "PBE0-D3(BJ)": 8.05, "r²SCAN-D4": 7.84, "B2GP-PLYP-D3(BJ)": 8.43}, "Hartree–Fock_orbitals_[binding_eV,kinetic_eV,electrons]": [[9.3, 39.7, 2], [9.7, 49.2, 2, "moved to the ionisation energy"], [11.0, 67.6, 2], [12.2, 62.7, 2], [12.5, 77.5, 4], [13.1, 65.0, 4], [14.5, 51.3, 2], [14.7, 42.7, 2], [15.0, 35.1, 2], [15.4, 41.2, 4], [15.8, 50.8, 2], [16.3, 33.1, 2], [16.6, 38.4, 2], [16.6, 48.1, 2], [17.0, 36.1, 2], [18.3, 39.1, 2], [18.9, 50.0, 2], [20.3, 53.8, 2], [22.1, 47.3, 2], [26.1, 37.6, 2], [27.7, 40.1, 2], [29.1, 47.3, 4], [37.6, 70.3, 4], [70.1, 70.7, 6], [109.5, 44.8, 2], [306.7, 435.9, 10], [422.0, 602.0, 2], [559.4, 794.4, 4]], "BEB_cross_section_Å²": {"10 eV": 0.362, "12 eV": 1.02, "15 eV": 2.54, "20 eV": 6.54, "30 eV": 13.1, "50 eV": 19.1, "70 eV": 20.9, "100 eV": 21.0, "200 eV": 17.5, "500 eV": 10.7, "1000 eV": 6.58}, "its_peak": {"eV": 84, "Å²": 21.2}, "BEB_rate_coefficient_for_Maxwellian_electrons_m³_per_s": {"kT = 2 eV": {"value": 5.6e-16, "with_the_methods'_highest_and_lowest_ionisation_energies": [5.5e-16, 6.7e-16]}, "kT = 3 eV": {"value": 4e-15, "with_the_methods'_highest_and_lowest_ionisation_energies": [3.9e-15, 4.4e-15]}, "kT = 5 eV": {"value": 2.5e-14, "with_the_methods'_highest_and_lowest_ionisation_energies": [2.5e-14, 2.6e-14]}, "kT = 10 eV": {"value": 1.3e-13, "with_the_methods'_highest_and_lowest_ionisation_energies": [1.3e-13, 1.4e-13]}}, "on_G₀W₀'s_levels": {"G₀W₀_levels_[binding_eV,kinetic_eV,electrons,make-up]": [[8.6, 50.8, 2, "50% C 2p, 35% O 2p"], [8.6, 61.9, 2, "55% N 2p, 26% Pd 4d"], [9.0, 70.2, 2, "56% Pd 4d, 21% O 2p"], [9.7, 81.6, 2, "84% Pd 4d"], [10.1, 72.5, 4, "62% Pd 4d"], [10.8, 63.0, 2, "44% O 2p"], [11.5, 60.8, 2, "32% Pd 4d, 26% O 2p"], [12.8, 49.4, 2, "47% O 2p, 26% C 2p"], [13.4, 41.4, 4, "39% C 2p, 22% H 1s"], [14.0, 42.5, 4, "36% C 2p, 22% H 1s"], [14.4, 36.2, 2, "50% C 2p, 28% H 1s"], [14.7, 47.2, 2, "49% C 2p, 37% O 2p"], [15.2, 32.6, 4, "55% C 2p"], [15.5, 37.0, 2, "56% N 2p, 29% H 1s"], [16.3, 36.7, 2, "54% C 2p"], [16.7, 51.1, 2, "41% O 2p, 37% C 2p"], [17.7, 54.3, 2, "44% O 2p"], [19.4, 47.7, 2, "38% C 2p, 27% C 2s"], [22.7, 38.6, 2, "44% C 2s, 30% C 2p"], [24.0, 41.1, 2, "48% C 2s, 22% C 2p"], [24.7, 45.7, 2, "53% C 2s, 22% C 2p"], [25.4, 51.1, 2, "62% N 2s, 29% H 1s"], [31.6, 71.0, 4, "58% O 2s"], [60.8, 70.9, 6, "99% Pd 4p", "DFT's"], [96.1, 45.5, 2, "99% Pd 4s", "DFT's"], [280.6, 435.5, 10, "99% C 1s", "DFT's"], [391.5, 601.5, 2, "100% N 1s", "DFT's"], [523.2, 793.8, 4, "100% O 1s", "DFT's"]], "BEB_cross_section_Å²": {"10 eV": 0.486, "12 eV": 1.77, "15 eV": 4.24, "20 eV": 9.54, "30 eV": 17.2, "50 eV": 23.8, "70 eV": 25.5, "100 eV": 25.2, "200 eV": 20.7, "500 eV": 12.5, "1000 eV": 7.66}, "its_peak": {"eV": 80, "Å²": 25.6}, "BEB_rate_coefficient_for_Maxwellian_electrons_m³_per_s": {"kT = 2 eV": 8.9e-16, "kT = 3 eV": 6.2e-15, "kT = 5 eV": 3.6e-14, "kT = 10 eV": 1.8e-13}, "agreement": "Its first level, at 8.59 eV, is 3% above ωB97M-V's vertical ionisation energy. Its peak is 21% above that on Hartree–Fock's levels, and its rate at kT = 3 eV is 55% above theirs."}, "in_ωB97M-V": {"dipole_moment_D": 2.83, "mean_polarisability_Å³": 17.9}, "atoms_in_ωB97X-D3(BJ)_Å": "Pd 0.000 0.000 0.000; N -1.071 -1.149 1.076; H -0.594 -1.558 1.876; H -1.909 -0.719 1.462; C 1.375 3.293 2.314; C 1.177 2.394 1.115; O 0.450 1.373 1.365; C 1.776 2.737 -0.104; C 1.691 2.009 -1.312; C 2.405 2.531 -2.537; O 1.056 0.928 -1.478; H 2.000 4.165 2.085; H 0.391 3.631 2.674; H 1.839 2.712 3.126; H 2.364 3.655 -0.120; H 1.669 2.688 -3.339; H 2.943 3.469 -2.345; H 3.115 1.767 -2.889", "notes_on_the_results": {"doubts": ["In the reference determinant of B2GP-PLYP-D3(BJ), Pd(NH2)(acac)⁺ at the neutral's structure is a mixture of spins (⟨S²⟩ is 0.97, against 0.75 for a pure doublet), which makes B2GP-PLYP-D3(BJ) less sure."]}, "run_times": ["ωB97X-D3(BJ) relaxations of a neutral species, with its vibrations, and its single points in four functionals and with spin–orbit coupling, and its ions at that structure, its Hartree–Fock orbitals and its dipole in small fields, in PySCF (18 atoms): 1,547 s on 8 vCPUs (AMD EPYC).", "ωB97X-D3(BJ) single points of a neutral and its cation, with the neutral's Hartree–Fock orbitals and G0W0 levels, in PySCF (18 atoms): 360 s on 8 vCPUs (AMD EPYC)."]}